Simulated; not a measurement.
{"formula": "LaRuIn2", "space_group": "Cmcm", "property": "Mössbauer parameters", "of": {"nucleus": "99Ru"}, "method": {"name": "r²SCAN", "program": "dft", "known_error": "In our tests its isomer shifts missed 11 measured ones by 0.06 mm/s on average, of a range of 1.9."}, "notes": ["The parameters are for atoms at rest. Velocities are for the γ ray of 89.4 keV. The coupling is eQVzz, for the excited level's tabulated quadrupole moment Q of +231 mb (Stone, IAEA, INDC(NDS)-0833, 2021).", "The isomer shift is against Ru metal, from the density at the nucleus by a straight line that is fitted to the measured shifts of 11 sites. Four of those are complex ions, which we calculated in salts of our own choice. We haven't compared this nucleus's calculated couplings with measured ones.", "Spin–orbit coupling is left out, which can move the gradients at and beside In. In our tests it moved some heavy elements' by next to nothing, and Bi's in Bi₂Se₃ by over half."], "values": {"sites": {"Ru": {"isomer_shift_mm_per_s": -0.51, "quadrupole_coupling_mm_per_s": 1.17, "Vzz_1e21_V_per_m2": 15.1, "asymmetry": 0.19, "Vzz_axis": "along b (towards a neighbouring La)"}}}, "structure": {"cell": {"a": 4.651, "b": 10.085, "c": 7.923}, "sites": [["La", "4c", 0, 0.0504, 0.25], ["Ru", "4c", 0, 0.812, 0.25], ["In", "8f", 0, 0.3472, 0.0468]], "relaxed_in": "r²SCAN", "starting_structure": "a calculated one from the Open Quantum Materials Database"}, "ground_state": {"method": "r²SCAN", "program": "dft", "energy_above_hull_meV_per_atom": 0, "magnetic_order": "none"}, "notes_on_the_results": {"notes": ["By Löwdin's projections, Ru's d orbitals hold 7.59 electrons, and dxy + dx²−y² − (dxz + dyz)/2 − dz² is +0.05, with z along the axis of Vzz. These counts move charge from anions to cations, so they compare only between sites with like neighbours, and to about 0.03 electron. A positive imbalance makes Vzz more positive, but uneven p orbitals, which aren't counted, often outweigh it."]}, "run_times": {"this_property": ["r²SCAN single point with electric field gradients, 2 runs (8 atoms): 12 s (1,024 k-points) and 20 s (2,240 k-points) on 16 vCPUs (AMD EPYC).", "r²SCAN single point (8 atoms, 480 k-points): 31 s on 4 vCPUs (AMD EPYC).", "Together these used 11 vCPU-minutes."]}}